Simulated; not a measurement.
{"formula": "MnCrVS4", "space_group": "Cm", "property": "relaxed structure and formation energy", "method": {"name": "r²SCAN", "program": "dft", "known_error": "On magnetic metals in our tests, it missed measured formation enthalpies by 0.08 eV per atom and volumes by 2% on average. Its competing phases and elements may have used any of our builds. Put on one zero, their energies agreed within 0.13 meV per atom in nine of ten, but about one magnetic run in fifty ended in another state."}, "notes": ["A learned potential took the relaxation's first steps, and DFT finished it. No distortion of lower symmetry was looked for, except any that an order of spins or orbitals brings, so the crystal may be unstable against one.", "The hull is built from a list of measured and predicted phases of these elements, in the same method. Most of those were relaxed by a learned potential and then loosely by DFT, which in a few left the potential's cell as it was.", "In our tests the cohesive energies of 22 transition metals missed by 0.4 eV per atom on average, and a compound carries its elements' errors in proportion.", "A label such as S1 counts that element's sites, in the structure's order.", "Our list of phases has no other structure of this formula, so none was compared.", "r²SCAN can give a metal moments that are too large, or that the real one lacks, and can choose the wrong order."], "caution": "Some of these results are doubtful; see the notes after them.", "structure": {"cell": {"a": 12.707, "b": 3.452, "c": 6.1, "beta": 117.37}, "sites": [["Mn", "2a", 0, 0, 0], ["Cr", "2a", 0.4785, 0, 0.4391], ["V", "2a", 0.7397, 0, 0.7146], ["S", "2a", 0.1026, 0, 0.7392], ["S", "2a", 0.3683, 0, 0.6805], ["S", "2a", 0.6149, 0, 0.2719], ["S", "2a", 0.8628, 0, 0.1707]], "relaxed_in": "r²SCAN", "before_relaxation": {"source": "a calculated one from the Open Quantum Materials Database", "space_group": "Cm", "cell": {"a": 12.514, "b": 3.382, "c": 6.021, "beta": 118.41}, "sites": [["Mn", "2a", 0, 0, 0], ["Cr", "2a", 0.4895, 0, 0.4451], ["V", "2a", 0.7455, 0, 0.7204], ["S", "2a", 0.1137, 0, 0.755], ["S", "2a", 0.3748, 0, 0.6861], ["S", "2a", 0.6231, 0, 0.2728], ["S", "2a", 0.8671, 0, 0.1737]]}}, "values": {"formation_energy_eV_per_atom": -1.094, "energy_above_hull_meV_per_atom": 62, "cohesive_energy_eV_per_atom": 4.41, "band_gap_eV": 0.0, "states_at_fermi_level_per_eV_per_atom": 0.08, "unenhanced_sommerfeld_coefficient_mJ_per_K2_per_mol_of_atoms": 0.19, "density_g_per_cm3": 4.0, "volume_Å3_per_atom": 16.97, "magnetic_order": "antiferromagnetic", "kind_of_order_is_decided_in_this_method": true, "net_moment_μB_per_formula_unit": 0.0, "dimensions_of_bonding": 3, "is_polar": true, "nearest_neighbours_Å": {"Cr–S": 2.37, "Mn–S": 2.37, "V–S": 2.42}, "neighbours": {"Mn": "6 S at 2.37 to 2.57 Å and 1 V at 2.95 Å [MnS₆ octahedron, angles 82 to 96°]", "Cr": "6 S at 2.37 to 2.48 Å and 1 V at 2.95 Å [CrS₆ octahedron, angles 84 to 94°]", "V": "6 S at 2.42 to 2.51 Å, 1 Mn at 2.95 Å and 1 Cr at 2.95 Å [VS₆ octahedron]", "S1": "1 Mn at 2.48 Å, 2 Cr at 2.48 Å and 2 V at 2.51 Å", "S2": "2 V at 2.45 Å, 1 Cr at 2.46 Å and 2 Mn at 2.57 Å", "S3": "2 Mn at 2.37 Å, 1 Cr at 2.38 Å and 1 V at 2.42 Å", "S4": "2 Cr at 2.37 Å, 1 Mn at 2.41 Å and 1 V at 2.49 Å"}, "shortest_distances_of_other_pairs_Å": {"Mn–Cr": 3.3, "Mn–Mn": 3.45, "Cr–Cr": 3.45, "V–V": 3.45}, "lowest_mixture_of_other_formulas": [{"formula": "MnCr2S4", "space_group": "Fd-3m", "share_of_atoms": 0.5, "formation_energy_eV_per_atom": -1.108, "structure_is_from": "the Materials Project"}, {"formula": "V5S8", "space_group": "C2/m", "share_of_atoms": 0.232, "formation_energy_eV_per_atom": -1.2, "structure_is_from": "the Materials Project"}, {"formula": "MnS", "space_group": "F-43m", "share_of_atoms": 0.143, "formation_energy_eV_per_atom": -1.12, "structure_is_from": "the Materials Project"}, {"formula": "V3S4", "space_group": "C2/m", "share_of_atoms": 0.125, "formation_energy_eV_per_atom": -1.304, "structure_is_from": "the Materials Project"}], "energy_above_that_mixture_meV_per_atom": 62}, "notes_on_the_results": {"notes": ["The states at the Fermi level are averaged over about 0.1 eV. Its bands overlap so little that this average may be what gives it most of them, so they and the Sommerfeld coefficient are only rough.", "Through its 6 S, Mn shares a face with 1 V, edges with 2 Mn and 4 Cr, and corners with 6 V. Through its 6 S, Cr shares a face with 1 V, edges with 4 Mn and 2 Cr, and corners with 6 V. Through its 6 S, V shares faces with 1 Mn and 1 Cr, edges with 2 V, and corners with 6 Mn and 6 Cr.", "The formation energy is relative to antiferromagnetic δ-Mn (lower in r²SCAN than its usual form), antiferromagnetic bcc Cr, bcc V and orthorhombic S₈.", "The MnS in the mixture lies 45 meV per atom below its usual form, which is in space group Fm-3m (COD 9008675).", "In its magnetic order, a distortion strains the crystal by up to 2.2% and shifts atoms by up to 0.07 Å, which is averaged out in the structure that is given. Before that averaging, Mn has 6 S at 2.34 to 2.71 Å; Cr has 6 S at 2.35 to 2.51 Å.", "Any gap is under 0.05 eV, as the valence and conduction bands touch or nearly do. They are at most 0.04 eV apart.", "Its bands, in r²SCAN, touch or overlap only slightly, and that functional can close a real gap."]}, "run_times": {"relaxation_and_ground_state": ["The learned potential PET-OMat, first guess at the structure, which DFT may not use (7 atoms): 15 s on 4 vCPUs (AMD EPYC).", "r²SCAN single point (7 atoms, 96 k-points, spin-polarised): 14 s on 4 vCPUs (AMD EPYC).", "r²SCAN single point, 32 runs (spin-polarised): from 10 s (7 atoms, 384 k-points, light settings) to 63 s (14 atoms, 384 k-points) on 16 vCPUs (AMD EPYC), summing to 10 min.", "r²SCAN relaxation, 5 runs (spin-polarised): from 20 s (7 atoms, 324 k-points, 6 steps) to 67 s (14 atoms, 180 k-points, 10 steps) on 16 vCPUs (AMD EPYC), summing to 3.6 min.", "r²SCAN single point with band energies, 3 runs (14 atoms, 384 k-points, spin-polarised): from 35 s (bands at 15 k-points) to 1.7 min (bands at 505 k-points) on 16 vCPUs (AMD EPYC), summing to 3.1 min.", "Together these used 4.6 vCPU-hours."]}}